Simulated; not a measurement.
{"formula": "Mg2ZrRh4Ga", "space_group": "P4/mmm", "property": "electric field gradients and quadrupole couplings", "method": {"name": "r²SCAN", "program": "dft", "known_error": "In our tests on 74 crystals, 83 quadrupole couplings of various elements lay typically 10% from the measured ones, and within 25% four times in five, though small ones can be far off."}, "notes": ["The gradients are for atoms at rest. Vzz is the tensor's principal value of largest size. A coupling is the size of eQVzz/h, for the isotope's tabulated quadrupole moment Q (Stone, IAEA, INDC(NDS)-0833, 2021). A site's number counts its element's sites in the structure's order."], "caution": "Some of these results are doubtful; see the notes after them.", "values": {"sites": {"Mg1": {"Vzz_1e21_V_per_m2": -0.4, "asymmetry": 0.0, "isotope": "25Mg", "quadrupole_coupling_size_MHz": 1.92, "highest_NQR_line_MHz": 0.576}, "Mg2": {"Vzz_1e21_V_per_m2": 0.62, "asymmetry": 0.0, "isotope": "25Mg", "quadrupole_coupling_size_MHz": 2.97, "highest_NQR_line_MHz": 0.892}, "Zr": {"Vzz_1e21_V_per_m2": 0.95, "asymmetry": 0.0, "isotope": "91Zr", "quadrupole_coupling_size_MHz": 4.05, "highest_NQR_line_MHz": 1.22}, "Rh": {"Vzz_1e21_V_per_m2": -3.5, "asymmetry": 0.71}, "Ga": {"Vzz_1e21_V_per_m2": 0.42, "asymmetry": 0.0, "Vzz_axis": "along c", "isotope": "69Ga", "quadrupole_coupling_size_MHz": 1.75, "highest_NQR_line_MHz": 0.875}}}, "structure": {"cell": {"a": 4.373, "c": 6.266}, "sites": [["Mg", "1a", 0, 0, 0], ["Mg", "1d", 0.5, 0.5, 0.5], ["Zr", "1b", 0, 0, 0.5], ["Rh", "4i", 0, 0.5, 0.239], ["Ga", "1c", 0.5, 0.5, 0]], "relaxed_in": "r²SCAN", "starting_structure": "a calculated one from the Open Quantum Materials Database"}, "ground_state": {"method": "r²SCAN", "program": "dft", "energy_above_hull_meV_per_atom": 0, "magnetic_order": "none"}, "notes_on_the_results": {"notes": ["By Löwdin's projections, Ga's p orbital along the axis of Vzz holds 0.86 electrons, and the two across it 0.88 each on average. These counts move charge from anions to cations, so they compare only between sites with like neighbours, and to about 0.03 electron. In our tests an imbalance of under 0.2 electron followed the gradient poorly.", "At Mg1, Mg2, Zr and Rh, a coarser mesh of k-points may change the gradient by up to a quarter, or by 0.04 × 10²¹ V/m² where it is small."]}, "run_times": {"this_property": ["r²SCAN single point with electric field gradients (8 atoms, 3,042 k-points): 13 s on 16 vCPUs (AMD EPYC).", "r²SCAN single point with electric field gradients (8 atoms, 1,536 k-points): 25 s on 4 vCPUs (AMD EPYC).", "r²SCAN single point (8 atoms, 720 k-points): 29 s on 4 vCPUs (AMD EPYC).", "Together these used 7.1 vCPU-minutes."]}}